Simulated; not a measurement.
{"formula": "PbBiFeTiO6", "space_group": "Imm2", "property": "refractive index and optical absorption", "method": {"name": "r²SCAN+U by independent particles, moved to HSE06's gap, without excitons, local fields, phonons or spin–orbit coupling", "program": "dft", "known_error": "We have no test on magnets, and in our tests on 54 other crystals with direct gaps over 1.2 eV, it missed the refractive index measured below the gap by 3% on average."}, "notes": ["In a magnet one shift for all transitions is crude, and those within an ion's own shell, which colour many such crystals, are missing. If p, d or f levels of Pb and Bi form a band edge, spin–orbit coupling mixes them, which can brighten a weak or forbidden transition, though not one that parity forbids, and can shrink the spread between polarisations.", "Spin–orbit coupling, which is left out, narrows the band gap by an estimated 0.19 eV, and may move the onsets by as much.", "The onsets share the error of HSE06's gap. In our tests on 44 magnetic insulators of 3d metals, HSE06 missed the measured gap, mostly an edge of absorption, by 0.7 eV on average, and was usually too wide.", "The remaining notes are on the crystal's structure and ground state.", "In our tests on oxides, the gap in r²SCAN with a U missed measured ones by 0.5 eV on average, and was about as often too wide as too narrow.", "With spin–orbit coupling a gap in r²SCAN+U is usually too narrow, so it needn't be nearer the real one than the gap without.", "r²SCAN+U can choose the wrong magnetic order, or give one to a crystal that really has none."], "structure": {"cell": {"a": 5.389, "b": 5.4, "c": 9.185}, "sites": [["Pb", "2a", 0, 0, 0], ["Bi", "2a", 0, 0, 0.4675], ["Fe", "2b", 0, 0.5, 0.2565], ["Ti", "2b", 0, 0.5, 0.774], ["O", "2b", 0, 0.5, 0.0576], ["O", "2b", 0, 0.5, 0.5841], ["O", "8e", 0.2444, 0.2447, 0.327]], "relaxed_in": "r²SCAN+U (U = 2.5 eV on Fe and 1.4 eV on Ti)", "starting_structure": "a calculated one from the Materials Project"}, "values": {"refractive_index_at_long_wavelengths": 2.34, "electronic_permittivity": 5.49, "refractive_index_at_589_nm": 2.44, "refractive_index_at_589_nm_by_polarisation": {"along a": 2.45, "along b": 2.43, "along c": 2.46}, "birefringence_at_long_wavelengths": 0.024, "birefringence_at_589_nm": 0.028, "abbe_number": 18, "onset_of_direct_absorption_at_1_per_μm_eV": 3.6, "onset_above_band_gap_eV": 0.81, "onset_of_direct_absorption_at_10_per_μm_eV": 4.08, "direct_absorption_at_589_nm_per_μm": 0, "efficiency_of_an_ideal_solar_cell_0.5_μm_thick_by_direct_absorption_percent": 0.7}, "ground_state": {"method": "r²SCAN+U", "program": "dft", "energy_above_hull_meV_per_atom": 19, "magnetic_order": "antiferromagnetic"}, "notes_on_the_results": {"notes": ["Every transition is moved up by 0.79 eV, which makes the least direct gap 3.44 eV, as in HSE06. The band gap in HSE06 is 2.80 eV, and without phonons nothing is absorbed between the two.", "The transition across r²SCAN+U's least direct gap is weak: its Kane energy 2|p|²/m is 0.04 eV, as a mean over polarisations (0.08 along a, 0.04 along b and 0.00 along c). That is summed over the 2 transitions within about 0.03 eV of the lowest. The first transition at that point whose mean Kane energy is 1 eV or more lies 0.68 eV higher.", "Some polarisation reaches 1 per μm at 3.56 eV, and at 3.67 eV all of them do, a spread of 0.10 eV. By axis, it is first reached at 3.56 eV along a, 3.58 eV along b and 3.67 eV along c.", "Up to 10 eV, the mean ε₂, smoothed by 0.1 eV, has peaks of 7.6 at 6.2 eV and 8.9 at 7.5 eV.", "Sunlight (AM1.5G) offers 3.1 mA/cm² above the band gap of 2.80 eV, of which a film 500 nm thick on a mirror, with no reflection at its front, absorbs 0.3 by direct transitions. With only the radiative loss of a perfect absorber with that gap, a film's efficiency would be 0.7%. With so indirect a gap a real film also absorbs with a phonon's help, as silicon does, and could be far more efficient."]}, "run_times": {"this_property": ["HSE06 single point with band energies (20 atoms, 32 k-points, bands at 1 k-point, spin-polarised): 79 s on 16 vCPUs (Intel Xeon).", "r²SCAN+U single point with independent-particle optics (20 atoms, 150 k-points, 75-point k-mesh for the optics, 172 bands, k·p interpolation between the k-points, spin-polarised): 86 s on 16 vCPUs (Intel Xeon).", "r²SCAN+U single point with independent-particle optics (20 atoms, 150 k-points, 1 k-point for the optics, 52 empty bands, spin-polarised): 38 s on 16 vCPUs (Intel Xeon).", "Together these used 54 vCPU-minutes."]}}